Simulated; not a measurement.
{"formula": "NbPd6Bi", "space_group": "P4/mmm", "property": "plasma frequency and Fermi velocity", "method": {"name": "r²SCAN", "program": "The DFT code and BoltzTraP2 26.3.1", "known_error": "In our tests on 28 metals, its plasma frequencies missed the measured ones by 13% in the median and were mostly too high, most of all in the magnets Fe and FeSn, at 1.7 and 2.6 times the measured."}, "notes": ["BoltzTraP2 interpolated the bands from 369 irreducible k-points. The sums over the Fermi surface are at 300 K, without spin–orbit coupling. The plasma frequency is Drude's, unscreened. All electrons are taken to have one mean free path λ, which isn't calculated. Correlations that make electrons heavier are left out."], "values": {"plasma_frequency_eV": 3.73, "rms_fermi_velocity_1e5_m_per_s": 3.8, "resistivity_times_mean_free_path_1e-16_ohm_m2": 14.9, "lowest_plasma_frequency_eV": 3.69, "highest_plasma_frequency_eV": 3.75, "resistivity_times_mean_free_path_along_best_axis_1e-16_ohm_m2": 14.7, "resistivity_times_mean_free_path_along_worst_axis_1e-16_ohm_m2": 15.4}, "structure": {"cell": {"a": 4.001, "c": 8.168}, "sites": [["Nb", "1a", 0, 0, 0], ["Pd", "1c", 0.5, 0.5, 0], ["Pd", "1d", 0.5, 0.5, 0.5], ["Pd", "4i", 0, 0.5, 0.2292], ["Bi", "1b", 0, 0, 0.5]], "relaxed_in": "r²SCAN", "starting_structure": "a calculated one from the Alexandria database"}, "ground_state": {"method": "r²SCAN", "program": "dft", "energy_above_hull_meV_per_atom": 36, "magnetic_order": "none"}, "notes_on_the_results": {"notes": ["The plasma frequency is 3.75 eV in the ab plane and 3.69 along c, with a root mean square of 3.73. On their own k-mesh, these sums have 0.60 states per eV and atom at the Fermi level.", "The resistivity times λ is 14.7 × 10⁻¹⁶ Ω m² in the ab plane and 15.4 along c, with a harmonic mean of 14.9."]}, "run_times": {"this_property": ["r²SCAN single point with band energies, 2 runs (8 atoms, 384 k-points): 16 s (bands at 65 k-points) and 23 s (bands at 160 k-points) on 4 vCPUs (AMD EPYC).", "r²SCAN single point with band energies, 3 runs (8 atoms, 384 k-points): from 9 s (bands at 369 k-points) to 14 s (bands at 320 k-points) on 16 vCPUs (AMD EPYC), summing to 35 s.", "BoltzTraP2, band interpolation and Boltzmann transport, 3 runs (8 atoms, 4 bands): from 3 s (65 irreducible k-points) to 5 s (369 irreducible k-points) on 4 vCPUs (AMD EPYC), summing to 11 s.", "Together these used 13 vCPU-minutes."]}}